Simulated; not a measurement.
{"formula": "Ba5Fe4S11", "space_group": "Pmn2_1", "property": "magnetic ground state among collinear orders", "method": {"name": "r²SCAN+rVV10", "program": "dft", "known_error": "On insulators without a U in our tests, it told rightly whether a magnet has a net moment or is an antiferromagnet in 124 of 135, missed measured ordered moments by 0.4 μB on average, and gave an order to 9 of 22 that really have none. Its competing phases and elements may have used one too. Put on one zero, their energies agreed within 0.13 meV per atom in nine of ten, but about one magnetic run in fifty ended in another state."}, "notes": ["The moments are spins alone, and a site's is that within a sphere whose radius is about 0.4 of its atom's shortest bond.", "A label such as Fe1 counts that element's sites, in the structure's order.", "Without a U, the gap in r²SCAN+rVV10 of a compound with moments on an open d shell can be several times too narrow."], "caution": "Some of these results are doubtful; see the notes after them.", "values": {"magnetic_order": "antiferromagnetic", "kind_of_order_is_decided_in_this_method": true, "net_moment_μB_per_formula_unit": 0.0, "site_moments_μB": {"Fe1": [3.39, -3.39], "Fe2": [3.41, -3.41], "Fe3": [3.46, -3.46, 3.38, -3.38], "S2": [0.04, -0.04], "S4": [0.16, -0.16], "S5": [0.22, -0.22, 0.02, -0.02], "S6": [0.13, -0.13], "S7": [0.16, -0.16, 0.14, -0.14]}, "list_of_orders": [{"order": "the ground state's order (spins opposed in all of the Fe1–Fe2 pairs at 3.04 Å, half of the Fe2–Fe3 pairs at 3.42 Å, none of the Fe1–Fe2 pairs at 4.87 Å and half of the Fe3–Fe3 pairs at 6.14 Å)", "energy_meV_per_magnetic_atom": -234}, {"order": "spins opposed in all of the Fe1–Fe2 pairs at 3.04 Å, half of the Fe2–Fe3 pairs at 3.42 Å, all of the Fe1–Fe2 pairs at 4.87 Å and all of the Fe3–Fe3 pairs at 6.14 Å", "energy_meV_per_magnetic_atom": -230}, {"order": "spins opposed in all of the Fe1–Fe2 pairs at 3.04 Å, all of the Fe2–Fe3 pairs at 3.42 Å, none of the Fe1–Fe2 pairs at 4.87 Å and none of the Fe3–Fe3 pairs at 6.14 Å", "energy_meV_per_magnetic_atom": -227}, {"order": "parallel spins", "energy_meV_per_magnetic_atom": 0}]}, "structure": {"cell": {"a": 16.023, "b": 7.24, "c": 8.852}, "sites": [["Ba", "2a", 0, 0.0283, 0], ["Ba", "4b", 0.1729, 0.5253, 0.241], ["Ba", "4b", 0.196, 0.9792, 0.6231], ["Fe", "2a", 0, 0.0448, 0.3853], ["Fe", "2a", 0, 0.385, 0.546], ["Fe", "4b", 0.117, 0.523, 0.8508], ["S", "2a", 0, 0.0892, 0.6383], ["S", "2a", 0, 0.3389, 0.2976], ["S", "2a", 0, 0.5817, 0.9752], ["S", "4b", 0.1174, 0.9345, 0.2904], ["S", "4b", 0.1184, 0.5402, 0.5957], ["S", "4b", 0.1726, 0.2555, 0.9292], ["S", "4b", 0.2023, 0.7473, 0.9232]], "relaxed_in": "r²SCAN+rVV10", "starting_structure": "a measured one from the Crystallography Open Database"}, "ground_state": {"method": "r²SCAN+rVV10", "program": "dft", "energy_above_hull_meV_per_atom": 0}, "notes_on_the_results": {"notes": ["By their coarse meshes of k-points, the list's energies can be several meV off.", "Spins are opposed in all of the Fe1–Fe2 pairs at 2.84 Å and in half of the Fe2–Fe3 pairs at 3.43 Å.", "This is the lowest state found from 53 collinear starts. The list's distances and energies, per Fe, are from rougher runs with fewer k-points, on the structure relaxed from parallel spins. With the two compared states relaxed and with the full k-points, this state lies 272 meV per Fe below parallel spins. The list leaves out further states, from −226 up.", "By our own fit to the orders' energies, the couplings compete. So a non-collinear order, which this search leaves out, is likely to be lower.", "In its magnetic order, a distortion shifts atoms by up to 0.03 Å, which is averaged out in the structure that is given. Before that averaging, Fe2 has 4 S (2 at 2.22, 1 at 2.28 and 1 at 2.29 Å); half of Fe3 has 4 S at 2.21 to 2.29 Å and half has 4 S at 2.21 to 2.24 Å."]}}